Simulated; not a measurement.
{"formula": "MgCdZn2S4", "space_group": "I-42m", "property": "surface energy and band edges", "of": {"face": "(1 1 0)", "terminations": ["Zn2S2, with MgCdS2 at 1.96 Å beneath it as cut", "MgCdS2, with Zn2S2 at 1.96 Å beneath it as cut"]}, "method": {"name": "r²SCAN on a slab, with HSE06 for the band edges that are marked so", "program": "dft", "known_error": "In our tests on ten faces, ionisation energies were on average 0.4 eV off in HSE06 and 0.8 in r²SCAN, and up to 1.1 and 1.7 too low (MgO), and seven faces' affinities 0.3 and 0.4 eV off on average, and up to 0.9 and 1.2; the surface energy is untested."}, "notes": ["The cut breaks 4.5 Zn–S (2.35 Å), 2.3 Cd–S (2.53 Å) and 2.3 Mg–S (2.43 Å) bonds per nm², for the two new faces together.", "The slab's two sides differ, so its energy and stress are their means, and any pair of numbers is in the order of the terminations.", "The slab is bare and stoichiometric. A learned potential (PET-OMat) chose its cut and starting positions, from which r²SCAN relaxed it, with its middle held. A reconstruction may have been missed.", "The remaining notes are on the crystal's structure and ground state.", "The gap in r²SCAN is typically 20 to 30% too narrow, by our tests."], "values": {"mean_surface_energy_J_per_m2": 0.55, "ionisation_energy_eV": [6.68, 6.2], "electron_affinity_eV": [4.07, 3.58], "ionisation_energy_hse06_eV": [7.09, 6.62], "electron_affinity_hse06_eV": [3.88, 3.41], "mean_tensile_surface_stress_averaged_over_directions_N_per_m": 0.2, "outer_atoms_move_out_from_slab_middle_A": [{"S": 0.15, "Zn": -0.46}, {"S": 0.1, "Mg": -0.35, "Cd": -0.4}]}, "structure": {"cell": {"a": 5.55, "c": 11.262}, "sites": [["Mg", "2a", 0, 0, 0], ["Cd", "2b", 0, 0, 0.5], ["Zn", "4d", 0, 0.5, 0.25], ["S", "8i", 0.2425, 0.2425, 0.1347]], "relaxed_in": "r²SCAN", "starting_structure": "a calculated one from the Alexandria database", "slab": {"atoms": 40, "thickness_A": 19.6, "surface_cell": {"a": 6.86, "b": 6.86, "gamma": 110.3}}}, "ground_state": {"method": "r²SCAN", "program": "dft", "energy_above_hull_meV_per_atom": 25, "magnetic_order": "none"}, "run_times": {"this_property": ["The learned potential PET-OMat, first guess at the structure, which DFT may not use (8 atoms): 12 s on 4 vCPUs (Intel Xeon).", "The learned potential PET-OMat, screening and relaxations of candidate slabs, 3 runs (at most 128 atoms): from 37 s (1 face) to 4.0 min (13 faces) on 16 vCPUs, summing to 5.5 min.", "r²SCAN relaxation in a fixed cell, 5 runs (cell with vacuum): from 14 s (32 atoms, 9 k-points, 2 steps) to 83 s (72 atoms, 6 k-points, 5 steps) on 16 vCPUs (AMD EPYC), summing to 2.8 min.", "r²SCAN relaxation in a fixed cell (24 atoms, 9 k-points, cell with vacuum, 4 steps): 24 s on 4 vCPUs (Intel Xeon 6975P-C).", "r²SCAN single point, 10 runs: from 5 s (8 atoms, 63 k-points) to 83 s (32 atoms, 16 k-points, cell with vacuum) on 4 vCPUs, summing to 5.8 min.", "r²SCAN single point, 3 runs (cell with vacuum): from 15 s (40 atoms, 9 k-points) to 53 s (72 atoms, 8 k-points) on 16 vCPUs (AMD EPYC), summing to 91 s.", "r²SCAN single point with band energies, 3 runs (cell with vacuum): from 37 s (40 atoms, 9 k-points, bands at 13 k-points) to 2.1 min (72 atoms, 8 k-points, bands at 18 k-points) on 16 vCPUs (AMD EPYC), summing to 3.3 min.", "r²SCAN single point with band energies (8 atoms, 75 k-points, bands at 1 k-point): 7 s on 4 vCPUs (AMD EPYC).", "HSE06 single point (8 atoms, 75 k-points): 16 s on 16 vCPUs (AMD EPYC).", "HSE06 single point, 3 runs (cell with vacuum): from 2.6 min (24 atoms, 9 k-points) to 24 min (48 atoms, 3 k-points) on 16 vCPUs (AMD EPYC), summing to 29 min.", "Together these used 12 vCPU-hours.", "These runs were for 3 cuts of its faces together."]}}